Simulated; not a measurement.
{"formula": "Mg3Ta2O8", "space_group": "Cmce", "property": "band gap under pressure", "method": {"name": "r²SCAN, from cells of slightly less and more volume with the shape and atoms relaxed, at 0 K", "program": "dft", "known_error": "In our tests of r²SCAN on nine mostly stiff crystals without moments, the gap's dE/d ln V was on average 1.0 eV from the measured one and its dE/dP 7 meV per GPa, though a soft crystal's error per GPa can be many times that."}, "notes": ["The slopes leave out spin–orbit coupling, which can change them.", "The remaining notes are on the crystal's structure and ground state.", "In a wide-gap oxide of Ti, V, Nb, Ta, Mo or W, the gap in r²SCAN is typically 0 to 15% below the measured edge of absorption, by our tests."], "caution": "Some of these results are doubtful; see the notes after them.", "structure": {"cell": {"a": 6.126, "b": 11.873, "c": 8.571}, "sites": [["Mg", "4a", 0, 0, 0], ["Mg", "8e", 0.25, 0.1309, 0.25], ["Ta", "8f", 0, 0.1246, 0.6175], ["O", "8f", 0, 0.0003, 0.2428], ["O", "8f", 0, 0.2431, 0.232], ["O", "16g", 0.2421, 0.116, 0.4913]], "relaxed_in": "r²SCAN", "starting_structure": "a guess, made by putting other elements into another crystal's structure, and relaxing or resizing it with learned potentials"}, "values": {"gap_slope_with_pressure_meV_per_GPa": null, "gap_slope_with_log_volume_eV": null, "least_direct_gap_slope_with_log_volume_eV": -3.98, "hydrostatic_bulk_modulus_GPa": 112}, "ground_state": {"method": "r²SCAN", "program": "dft", "energy_above_hull_meV_per_atom": 77, "band_gap_eV": 5.38, "band_gap_with_spin_orbit_eV": 5.38, "magnetic_order": "none"}, "notes_on_the_results": {"notes": ["With 2% less and more volume (steps of 0.02 in ln V), and the shape and atoms relaxed, the pressure changes by +2.32 and −2.16 GPa, which is a bulk modulus of 112 GPa. Each 1% of volume changes a by 0.36%, b by 0.33% and c by 0.31%.", "The r²SCAN gap changes by +80 meV when squeezed and by −89 meV when stretched. Those make no single slope, as the top of the valence bands moves to another k-point when stretched. The squeezed side alone gives a dE/d ln V of −3.99 eV and the stretched side −4.46, and neither counts as a result.", "The least direct gap changes by +80 meV when squeezed and by −79 meV when stretched, so its dE/d ln V is −3.98 eV and its dE/dP is 35.5 meV per GPa.", "The remaining notes are on the crystal's structure and ground state.", "Another structure of this formula, one built by analogy with a form of Zn₃Ta₂O₈, in space group C2/c, lies 20 meV per atom below the crystal."]}, "run_times": {"this_property": ["r²SCAN relaxation in a fixed cell, 6 runs (26 atoms, 144 k-points): from 15 s (3 steps) to 26 s (5 steps) on 16 vCPUs (AMD EPYC), summing to 2.0 min.", "r²SCAN single point with band energies, 3 runs (26 atoms, bands at 39 k-points): from 4 s (36 k-points) to 11 s (45 k-points) on 16 vCPUs (AMD EPYC), summing to 24 s.", "Together these used 39 vCPU-minutes."]}}